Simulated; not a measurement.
{"formula": "Tl2CrO4", "space_group": "C2/m", "property": "effective masses", "method": {"name": "r²SCAN without spin–orbit coupling or phonons, as the bare bands' conductivity masses, averaged over each edge's carriers at 300 K", "program": "The DFT code and BoltzTraP2 26.3.1", "known_error": "In our tests against HSE06 with spin–orbit coupling, r²SCAN's mean masses were 8% off for the electrons of 12 semiconductors and 13% off for the holes of nine, which were mostly too light."}, "notes": ["A carrier's mass is the harmonic mean over directions.", "The distance to the next band is the least at one k-point, among the states within 0.1 eV of the edge.", "Spin–orbit coupling on its heavy atoms can change the masses markedly.", "The remaining notes are on the crystal's structure and ground state.", "The gap in r²SCAN is typically 20 to 30% too narrow, by our tests."], "values": {"electron_mass_mₑ": 2.4, "electron_masses_by_direction_mₑ": {"along b": 1.1, "along a": 3.7, "normal to the ab plane": 35}, "electron_density_of_states_mass_mₑ": 3.4, "effective_density_of_conduction_states_at_300_K_per_cm3": 1.6e+20, "conduction_bottom_at": "Γ", "distance_to_the_next_conduction_band_eV": 0.04, "hole_mass_mₑ": 1.8, "hole_masses_by_direction_mₑ": {"at 11° from [101]": 1.1, "along b": 2.0, "at 2° from [10−1]": 3.0}, "hole_density_of_states_mass_mₑ": 2.1, "effective_density_of_valence_states_at_300_K_per_cm3": 7.8e+19, "valence_top_at": "Γ", "distance_to_the_next_valence_band_eV": 0.06}, "structure": {"cell": {"a": 12.757, "b": 5.795, "c": 14.706, "beta": 113.42}, "sites": [["Tl", "4i", 0.0058, 0, 0.1331], ["Tl", "4i", 0.1225, 0, 0.6323], ["Tl", "4i", 0.3174, 0, 0.8875], ["Tl", "4i", 0.4228, 0, 0.6133], ["Cr", "4i", 0.2235, 0, 0.3615], ["Cr", "4i", 0.3604, 0, 0.1419], ["O", "4i", 0.1723, 0, 0.4475], ["O", "4i", 0.2264, 0, 0.0641], ["O", "4i", 0.3637, 0, 0.4136], ["O", "4i", 0.4432, 0, 0.0796], ["O", "8j", 0.1106, 0.2647, 0.7889], ["O", "8j", 0.1782, 0.2328, 0.2915]], "relaxed_in": "r²SCAN", "starting_structure": "a measured one from the Crystallography Open Database"}, "ground_state": {"method": "r²SCAN", "program": "dft", "energy_above_hull_meV_per_atom": 0, "magnetic_order": "none"}, "run_times": {"this_property": ["r²SCAN single point with band energies, 5 runs (28 atoms, 25 k-points): from 23 s (bands at 41 k-points) to 86 s (bands at 320 k-points) on 16 vCPUs (AMD EPYC), summing to 4.1 min.", "BoltzTraP2, band interpolation and Boltzmann transport (28 atoms, 11 bands, 494 irreducible k-points): 9 s on 4 vCPUs (AMD EPYC).", "Together these used 66 vCPU-minutes."]}}